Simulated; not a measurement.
{"formula": "Ca2LaInTe4", "space_group": "P2/m", "property": "lattice thermal conductivity", "of": {"temperature_K": 600}, "method": {"name": "the phonons' Boltzmann equation with three-phonon, four-phonon and isotope scattering but none by electrons, and wave-like tunnelling between branches, on forces from r²SCAN+rVV10", "program": "The DFT code, phono3py 4.13 and FourPhonon 1.3, with our own scripts for the force constants", "known_error": "In our tests near 300 K, some in PBEsol, crystals that were too anharmonic for this method or had imaginary modes came out at 0.3 to 4 times the measured value."}, "notes": ["The crystal is taken as perfectly ordered, and any mixing of its elements on one kind of site, as in a solid solution, would usually lower the conductivity, and greatly if their masses differ widely.", "An element's sites are numbered in the order in which the structure lists them.", "The supercells' electrons are smeared by 0.2 eV, which weakens any anomaly that comes from the Fermi surface.", "Wavevectors q are in the reciprocal axes of the conventional cell.", "The values leave out spin–orbit coupling."], "caution": "Some of these results are doubtful; see the notes after them.", "structure": {"cell": {"a": 7.801, "b": 4.573, "c": 8.038, "beta": 108.82}, "sites": [["Ca", "1a", 0, 0, 0], ["Ca", "1f", 0, 0.5, 0.5], ["La", "1e", 0.5, 0.5, 0], ["In", "1g", 0.5, 0, 0.5], ["Te", "2m", 0.2448, 0, 0.7522], ["Te", "2n", 0.2397, 0.5, 0.2377]], "relaxed_in": "r²SCAN+rVV10", "starting_structure": "a calculated one from the Alexandria database"}, "values": {"conductivity_W_per_m_K": null}, "ground_state": {"method": "r²SCAN+rVV10", "program": "dft", "energy_above_hull_meV_per_atom": 100, "magnetic_order": "none"}, "notes_on_the_results": {"notes": ["The conductivity isn't settled, since in displacements as large as thermal motion's at 600 K the cubic forces are 31.3% of the harmonic ones, and we trust force constants of the lattice at rest only up to 30%. Its phonons' widths are on average 5.0% of their frequencies. The fitted force constants give no imaginary phonon.", "The solution itself came to 1.31 W/(m K), as a mean over directions. That and the figures below may be far off, and count as no values. In our tests, crystals that were too anharmonic mostly came out at 0.4 to 0.9 times their measured conductivities, but CuI at 4 times. The force constants were fitted to the forces in 178 randomly displaced supercells, without the long-range forces of Born charges, which need a gap.", "By direction, the solution came to 1.32 W/(m K) along a, 1.37 along b and 1.33 along c, and its principal values are 1.15, 1.37 and 1.41. The lowest lies 35° from the normal to b and c.", "In r²SCAN+rVV10 the crystal has no gap, or one of under 0.1 eV. Heat that electrons carry, which is most of a good metal's, is left out, and so is their scattering of phonons. In our test, InAs, InSb and black phosphorus, whose calculated gaps are under 0.1 eV, came within 13% of their measured conductivities. Cu, TiC and θ-TaN came within 15% of the lattice's part in published calculations that have that scattering, but W was 4 times as high. Al was about 2 to 3.5 times as high as published even without it. TiN, HfN, TaC and NbC, which were checked for their high values, were 4 to 9 times as high as published lattice parts.", "The heat capacity is 1.21 MJ/(m³ K). In displacements as large as classical thermal motion's, the cubic forces are 31% of the harmonic ones. The strongest bonds set that figure, which says little of a loosely held atom. Over all the modes, most of which carry little heat, the phonons' widths are on average 5.0% of their frequencies, and would be 2.4% without four-phonon scattering. Four-phonon collisions make 20% of the scattering of those that carry the heat.", "Half of the heat is carried by phonons below 37 cm⁻¹, and nine tenths below 73, in a spectrum that reaches 198. Half is carried by free paths of over 12 nm, in modes that hold 2.5% of the heat capacity. Half is carried by phonons that are faster than 1.6 km/s, and half by those that live longer than 5.8 ps. These medians follow whichever modes still carry the heat, so more scattering can raise them.", "By frequency, in steps of 10 cm⁻¹ from zero, the shares of the heat are 5, 15, 17, 19, 18, 11, 4, 3, 2 and 2%, with 5% above 100. By branch, counted from the lowest at each wavevector, the first 6 carry 32, 24, 18, 6, 4 and 2%, and the other 18 together 12%.", "These are the 8 modes with the largest shares of the heat on this mesh of 1,377 wavevectors, each with its number of equivalent wavevectors, its frequency, speed and lifetime, and their joint share: branch 1 at q = (0, 1/17, 1/9), ×4, 10 cm⁻¹, 1.5 km/s, 140 ps, 1.9%; branch 1 at q = (1/9, 1/17, 0), ×4, 10 cm⁻¹, 1.6 km/s, 130 ps, 1.8%; branch 1 at q = (0, 1/17, 0), ×2, 6 cm⁻¹, 1.4 km/s, 210 ps, 1.3%; branch 3 at q = (1/9, 0, 0), ×2, 16 cm⁻¹, 3.1 km/s, 35 ps, 1.3%; branch 3 at q = (0, 0, 1/9), ×2, 16 cm⁻¹, 3.2 km/s, 30 ps, 1.1%; branch 2 at q = (0, 1/17, 1/9), ×4, 14 cm⁻¹, 3.4 km/s, 13 ps, 0.9%; branch 2 at q = (1/9, 1/17, 0), ×4, 15 cm⁻¹, 3.4 km/s, 13 ps, 0.9%; branch 3 at q = (0, 1/17, 0), ×2, 15 cm⁻¹, 3.4 km/s, 24 ps, 0.9%. The modes nearest Γ also stand for the longer waves that the mesh misses, so their shares, and those of the lowest frequencies, depend on the mesh. The four-phonon rates are sampled at random, so the lifetime and share of a mode that is scattered mostly that way can be far off.", "It would be 31% higher without four-phonon scattering, the same with one isotope of each element, and the same by relaxation times, which treat every collision as resisting the flow. Tunnelling between modes gives 11% of it, or 0.15 W/(m K), which is left out of the shares of the heat above. Our own correction for the longest sound waves, which phono3py's mesh samples poorly, gives 6% of the conductivity. In grains of 100 nm, whose walls scatter every phonon, it is 1.10 W/(m K), or 84% as much. That includes 0.15 W/(m K) of tunnelling, which was calculated again with the walls' scattering added to the modes' widths. Of the heat in those grains, tunnelling aside, half is carried below 41 cm⁻¹ and nine tenths below 81, and the lowest three branches carry 71%. With tunnelling, the conductivity within such a grain is 1.10 W/(m K) along a, 1.15 along b and 1.12 along c. Tunnelling isn't calculated again for the mean values without four-phonon scattering and with one isotope of each element, but is held at 0.15 W/(m K).", "By the fitted force constants, the lowest optical mode at Γ is 44 cm⁻¹, with 55% of its kinetic energy on Te (28% on Te1 and 26% on Te2), 23% on In and 16% on La; and the lowest mode of the waves that double the cell, at q = (1/2, 0, 1/2), is 29 cm⁻¹, with 63% of its kinetic energy on Te (54% on Te1) and 29% on La. Under 40 cm⁻¹ the fit can be off by tens of cm⁻¹, and can hide a weak instability. A mode can be low because its atoms are heavy, so these shares needn't show which atom is held most loosely.", "At 600 K its phonons are strongly damped. Heat then also shifts their frequencies, which is left out, and can change the value by a third or more.", "A separate calculation of its harmonic spectrum, by frozen waves, found no imaginary mode at its own wavevectors.", "The remaining notes are on the crystal's structure and ground state.", "The ground state's bands, in r²SCAN+rVV10, touch or overlap only slightly, and that functional can close a real gap."]}, "run_times": {"this_property": ["Drawing of randomly displaced supercells: 1 s on 4 vCPUs (AMD EPYC).", "r²SCAN+rVV10 single point, 182 runs: from 11 s (24 atoms, 18 k-points) to 67 s (40 atoms, 18 k-points) on 16 vCPUs, summing to 74 min.", "phono3py and FourPhonon, phonon Boltzmann transport with three-phonon scattering and randomly sampled four-phonon processes, after a fit of force constants to given forces (8 atoms, 1,377 three-phonon q-points): 5.3 min on 16 vCPUs (AMD EPYC).", "Together these used 21 vCPU-hours."]}}